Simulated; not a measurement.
{"formula": "Sc2CS", "space_group": "R-3m", "property": "electric field gradients and quadrupole couplings", "method": {"name": "r²SCAN", "program": "dft", "known_error": "In our tests on 74 crystals, 83 quadrupole couplings of various elements lay typically 10% from the measured ones, and within 25% four times in five, though small ones can be far off."}, "notes": ["The gradients are for atoms at rest. Vzz is the tensor's principal value of largest size. A coupling is the size of eQVzz/h, for the isotope's tabulated quadrupole moment Q (Stone, IAEA, INDC(NDS)-0833, 2021)."], "caution": "Some of these results are doubtful; see the notes after them.", "values": {"sites": {"Sc": {"Vzz_1e21_V_per_m2": 0.52, "asymmetry": 0.0, "Vzz_axis": "along c", "isotope": "45Sc", "quadrupole_coupling_size_MHz": 2.79, "highest_NQR_line_MHz": 0.598}, "C": {"Vzz_1e21_V_per_m2": 0.2, "asymmetry": 0.0}, "S": {"Vzz_1e21_V_per_m2": 1.54, "asymmetry": 0.0, "isotope": "33S", "quadrupole_coupling_size_MHz": 2.59, "highest_NQR_line_MHz": 1.29}}}, "structure": {"cell": {"a": 3.452, "c": 17.735}, "sites": [["Sc", "6c", 0, 0, 0.2643], ["C", "3a", 0, 0, 0], ["S", "3b", 0, 0, 0.5]], "relaxed_in": "r²SCAN", "starting_structure": "a calculated one from the Alexandria database"}, "ground_state": {"method": "r²SCAN", "program": "dft", "energy_above_hull_meV_per_atom": 0, "magnetic_order": "none"}, "notes_on_the_results": {"notes": ["At C and S, a coarser mesh of k-points may change the gradient by up to a quarter, or by 0.04 × 10²¹ V/m² where it is small.", "The remaining notes are on the crystal's structure and ground state.", "The ground state's bands, in r²SCAN, touch or overlap only slightly, and that functional can close a real gap."]}, "run_times": {"this_property": ["r²SCAN single point with electric field gradients (4 atoms, 16,384 k-points): 31 s on 16 vCPUs (AMD EPYC).", "r²SCAN single point with electric field gradients (4 atoms, 6,912 k-points): 21 s on 4 vCPUs (AMD EPYC).", "Together these used 9.7 vCPU-minutes."]}}